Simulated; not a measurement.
{"formula": "C18H8B2N4S4", "space_group": "P-1", "property": "band gap", "method": {"name": "HSE06, without phonons or spin–orbit coupling, but for the values that name the coupling", "program": "dft", "known_error": ""}, "notes": ["HSE06's band edges were sought on its k-mesh, at points where the ground state's bands lie at or near their edges, and where its own levels pointed to a narrower gap. So a place that symmetry doesn't fix is usually taken from those bands, and is only rough.", "Coordinates of k are in the reciprocal axes of the conventional cell."], "values": {"band_gap_eV": 1.6, "gap_type": "indirect", "valence_top_at": "near k = (−0.11, 0.06, 0.42)", "conduction_bottom_at": "zone-boundary point k = (0.5, 0.5, 0)", "least_direct_gap_eV": 1.75, "least_direct_gap_at": "near k = (−0.1, 0.13, 0.15)", "band_gap_with_spin_orbit_eV": 1.6}, "structure": {"cell": {"a": 6.769, "b": 7.12, "c": 10.568, "alpha": 80.98, "beta": 79.33, "gamma": 63.98}, "sites": [["C", "2i", 0.0079, 0.2767, 0.2275], ["C", "2i", 0.0536, 0.9397, 0.337], ["C", "2i", 0.113, 0.9552, 0.002], ["C", "2i", 0.145, 0.079, 0.2782], ["C", "2i", 0.1744, 0.0023, 0.6591], ["C", "2i", 0.2185, 0.665, 0.7672], ["C", "2i", 0.2201, 0.7486, 0.0592], ["C", "2i", 0.2394, 0.07, 0.9486], ["C", "2i", 0.31, 0.8044, 0.7121], ["H", "2i", 0.0788, 0.3851, 0.183], ["H", "2i", 0.3217, 0.0311, 0.2732], ["H", "2i", 0.3244, 0.5108, 0.8069], ["H", "2i", 0.4862, 0.7578, 0.7092], ["B", "2i", 0.0134, 0.3861, 0.5408], ["N", "2i", 0.3, 0.5794, 0.1072], ["N", "2i", 0.3379, 0.1677, 0.9043], ["S", "2i", 0.2097, 0.6917, 0.408], ["S", "2i", 0.2718, 0.1886, 0.5865]], "relaxed_in": "r²SCAN+rVV10", "starting_structure": "a measured one from the Crystallography Open Database"}, "ground_state": {"method": "r²SCAN+rVV10", "program": "dft", "energy_above_hull_meV_per_atom": 424, "band_gap_eV": 1.07, "magnetic_order": "none"}, "notes_on_the_results": {"notes": ["Spin–orbit coupling doesn't change the gap in r²SCAN on this structure, and so is taken not to change HSE06's."]}, "run_times": {"this_property": ["HSE06 single point with band energies (36 atoms, 32 k-points, bands at 2 k-points): 27 s on 32 vCPUs (Intel Xeon).", "r²SCAN single point, 2 runs (36 atoms): 6 s (24 k-points) and 14 s (100 k-points) on 16 vCPUs (AMD EPYC).", "r²SCAN single point with band energies, 3 runs (36 atoms, 24 k-points): from 8 s (bands at 15 k-points) to 14 s (bands at 87 k-points) on 16 vCPUs (AMD EPYC), summing to 32 s.", "r²SCAN+SOC single point with band energies (36 atoms, 24 k-points, with a search for the band edges over many further k-points): 19 s on 16 vCPUs (AMD EPYC).", "Together these used 33 vCPU-minutes.", "Of these, the runs added for a study of the band edges with spin–orbit coupling (methods run: r²SCAN, r²SCAN+SOC) used 19 vCPU-minutes.", "A calculation may also rest on runs that weren't added for it."]}}